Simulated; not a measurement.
{"formula": "Ni5Pt4", "space_group": "I4/mmm", "property": "band gap", "method": {"name": "HSE06, without phonons or spin–orbit coupling", "program": "dft", "known_error": "In our tests HSE06 closed several narrow gaps, of up to 0.3 eV, and an optical one of 0.75 eV. A zero can also be false where the real crystal has a lower symmetry."}, "notes": ["The remaining notes are on the crystal's structure and ground state.", "r²SCAN can give a metal moments that are too large, or that the real one lacks, and can choose the wrong order."], "values": {"band_gap_eV": 0.0}, "structure": {"cell": {"a": 7.851, "c": 3.755}, "sites": [["Ni", "2a", 0, 0, 0], ["Ni", "8h", 0.3383, 0.3383, 0], ["Pt", "8i", 0.3196, 0, 0]], "relaxed_in": "r²SCAN", "starting_structure": "a calculated one from the Alexandria database"}, "ground_state": {"method": "r²SCAN", "program": "dft", "energy_above_hull_meV_per_atom": 24, "band_gap_eV": 0.0, "band_gap_with_spin_orbit_eV": 0.0, "magnetic_order": "ferromagnetic"}, "notes_on_the_results": {"notes": ["Neither spin has a gap at the Fermi level in HSE06.", "HSE06's result is from a start with a U on the d or f orbitals (but none in the result), which ends 24 meV per atom below the usual start, with no atom moved."]}, "run_times": {"this_property": ["HSE06 single point with band energies, 2 runs (9 atoms, 192 k-points, bands at 6 k-points, spin-polarised): 6.8 to 11 min each on 16 vCPUs (AMD EPYC).", "HSE06 single point (9 atoms, 192 k-points, spin-polarised): 5.2 min on 16 vCPUs (AMD EPYC).", "Together these used 6.1 vCPU-hours."]}}